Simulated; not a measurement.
{"formula": "Hf4Ru5Sn", "space_group": "P4/mmm", "property": "Bader charges", "method": {"name": "r²SCAN, with Bader's analysis of the density", "program": "our DFT code", "known_error": "In our tests on over 100 crystals, our DFT code's and VASP's mean charges of an element differed by 0.01 e in the median, and by about 0.3 e at most, in perchlorates, where our DFT code's match a calculation with all the electrons."}, "notes": ["Sites are numbered by element in the order of the structure's list, and are given only where an element's atoms differ by 0.05 e or more.", "A Bader charge is not an oxidation state: in a salt it's usually smaller, and in an alloy it also counts how the atoms share the space.", "Our own script averages the atoms' charges, and gives any maximum of the density on a bond between two like atoms of a non-metal or metalloid to those atoms.", "Electrons between the atoms, as in an electride, count as an atom's unless the density has a maximum there.", "The values leave out spin–orbit coupling."], "values": {"mean_charges_e": {"Hf": 1.6, "Ru": -1.38, "Sn": 0.51}, "charges_of_unlike_sites_e": {"Ru1": -1.58, "Ru2": -1.56, "Ru3": -1.11}, "mean_basin_volumes_Å3": {"Hf": 12.7, "Ru": 20.1, "Sn": 16.0}}, "structure": {"cell": {"a": 3.234, "c": 16.016}, "sites": [["Hf", "2g", 0, 0, 0.1005], ["Hf", "2g", 0, 0, 0.3023], ["Ru", "1c", 0.5, 0.5, 0], ["Ru", "2h", 0.5, 0.5, 0.2013], ["Ru", "2h", 0.5, 0.5, 0.4012], ["Sn", "1b", 0, 0, 0.5]], "relaxed_in": "r²SCAN", "starting_structure": "a calculated one from the Alexandria database"}, "ground_state": {"method": "r²SCAN", "program": "our DFT code", "energy_above_hull_meV_per_atom": 55, "magnetic_order": "none"}, "run_times": {"this_property": ["Our DFT code, r²SCAN single point with Bader charges (10 atoms, 512 k-points): 49 s on 4 vCPUs (Intel Xeon)."]}}